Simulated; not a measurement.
{"formula": "Sr2HoNbO6", "space_group": "P2_1/c", "property": "Bader charges", "method": {"name": "r²SCAN, with Bader's analysis of the density", "program": "our DFT code", "known_error": "In our tests on ten compounds of lanthanides with 4f in the core, our DFT code's charge on the lanthanide was 0.03 to 0.08 e higher than VASP's, and no other element's differed by more."}, "notes": ["A Bader charge is not an oxidation state: in a salt it's usually smaller, and in an alloy it also counts how the atoms share the space.", "Our own script averages the atoms' charges, and gives any maximum of the density on a bond between two like atoms of a non-metal or metalloid to those atoms.", "The remaining notes are on the crystal's structure and ground state.", "Ho is calculated as trivalent, with its 4f electrons held in the core, so their moment and levels are left out. Its PAW file is pslibrary's, regenerated with an added f projector that was set by agreement with VASP.", "The gap in r²SCAN is usually too narrow, but the 4f levels that are left out, above all Pr's and Tb's, can really lie inside a wide gap, and make the real one narrower still."], "structure": {"cell": {"a": 5.797, "b": 5.87, "c": 10.049, "beta": 125.04}, "sites": [["Sr", "4e", 0.2579, 0.0362, 0.7497], ["Ho", "2a", 0, 0, 0], ["Nb", "2d", 0.5, 0, 0.5], ["O", "4e", 0.1848, 0.0229, 0.2646], ["O", "4e", 0.2668, 0.6984, 0.0406], ["O", "4e", 0.3479, 0.2253, 0.0439]], "relaxed_in": "r²SCAN", "starting_structure": "a calculated one from the Open Quantum Materials Database"}, "values": {"mean_charges_e": {"Sr": 1.62, "Ho": 2.16, "Nb": 2.87, "O": -1.38}, "mean_basin_volumes_Å3": {"Sr": 16.5, "Ho": 12.6, "Nb": 8.8, "O": 14.3}}, "ground_state": {"method": "r²SCAN", "program": "our DFT code", "energy_above_hull_meV_per_atom": 0, "magnetic_order_without_4f_moments": "none"}, "run_times": {"this_property": ["Our DFT code, r²SCAN single point with Bader charges (20 atoms, 150 k-points): 22 s on 16 vCPUs (AMD EPYC)."]}}